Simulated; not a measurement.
{"formula": "Ba4MgSi2N6", "space_group": "Fddd", "property": "point defect", "of": {"defect": "Ba on Mg's site"}, "method": {"name": "r²SCAN supercell at one k-point, searched from several starting structures in PBEsol, corrected for its size, and set against HSE06's band edges", "program": "VASP 6.6.1, with our DFT code for the band edges and the permittivity, and pydefect 0.10.1 for the correction", "known_error": "This sort of defect wasn't checked systematically, but donors' levels deeper than 0.1 eV were 0.4 eV from measured ones on average, and anion vacancies' 0.6 eV; formation energies were 0.5 eV off for Schottky and Frenkel pairs, nearly all in halides, and a like calculation of neutral oxygen vacancies was 0.8 eV off."}, "notes": ["Charges from +2 to −2 were calculated, in a supercell of 78 atoms whose images lie 11.4 Å apart. There, at one mean-value k-point, away from Γ, VASP relaxed 14 defect structures with PBEsol, and then, with r²SCAN, the best at each charge that the defect held. A relaxation stops, often at its first step in the second functional, once it is predicted to gain under 4 meV more in the first or 8 meV in the second, and that gain is counted. One that runs out of steps may have up to 50 meV left. The size correction (after Kumagai and Oba) uses a static permittivity of 19 to 26 by axis.", "An electron that might trap itself beside it wasn't sought. Only the nearest neighbours are listed, so longer bonds may be left out.", "The remaining notes are on the crystal's structure and ground state.", "The gap in r²SCAN is typically 20 to 30% too narrow, by our tests."], "caution": "Some of these results are doubtful; see the notes after them.", "values": {"stable_charges": null, "transition_levels": null, "formation_energy_with_fermi_level_at_valence_band_top_eV": null, "formation_energy_with_fermi_level_in_mid_gap_eV": null}, "structure": {"origin_choice": 2, "cell": {"a": 7.89, "b": 11.363, "c": 20.414}, "sites": [["Ba", "16g", 0.125, 0.125, 0.2938], ["Ba", "16g", 0.125, 0.125, 0.4749], ["Mg", "8a", 0.125, 0.125, 0.125], ["Si", "16e", 0.4671, 0.125, 0.125], ["N", "16f", 0.125, 0.5099, 0.125], ["N", "32h", 0.0855, 0.3705, 0.4431]], "relaxed_in": "r²SCAN", "starting_structure": "a calculated one from the Materials Project"}, "ground_state": {"method": "r²SCAN", "program": "our DFT code", "energy_above_hull_meV_per_atom": 0, "magnetic_order": "none"}, "notes_on_the_results": {"notes": ["The band edges are HSE06's, by our DFT code, 2.6 eV apart. Aligned by the mean electrostatic potential, HSE06's valence-band top lies 0.51 eV below r²SCAN's, and its conduction-band bottom 0.16 eV above r²SCAN's, whose gap is 1.89 eV with the supercell's settings. Unless it is said below, a deep level stays put while those edges move, so its depth changes by that edge's shift.", "The defect's levels aren't settled, since the search for a trapped hole found only one that has at most a quarter of its orbital on any one atom, and whose depth this method can't give.", "What follows is what came out all the same, and none of it is settled. The states that are counted give no level in the gap.", "At a charge of 0, it has 4 N at 2.60 Å and 2 Si at 3.03 Å, where Mg had 4 N at 2.17 Å and 2 Si at 2.70 Å, and lies 1.0 Å off the site.", "At a charge of +2 it can rearrange, but the best such structure that was found misses being stable by 0.49 eV where it comes nearest: it has 4 N at 2.52 to 2.63 Å and 1 Si at 3.00 Å, where Mg had 4 N at 2.17 Å and 1 Si at 2.70 Å, and lies 1.1 Å off the site, and one N atom has moved 1.4 Å off its site.", "Formation energy, not settled: 1.44 eV with the Fermi level in mid-gap (1.44 eV at the valence-band top and 1.44 eV at the conduction-band bottom), under the conditions of growth that favour the defect most, with chemical potentials, counted from the elements at 0 K, of −0.39 eV for Ba and −1.15 eV for Mg, in equilibrium with N₂ gas at 1000 K and 1 bar, solid BaSiN₂ from the Materials Project and solid Ba₁₂N₇ from our own calculations. Under the conditions that favour it least, it costs 0.40 eV more.", "These further numbers aren't settled. At a charge of +1 the search for a trapped hole found one that is bound by 0.29 eV, but only 24% of it lies on its leading atom. The distortion that traps the hole costs 0.34 eV, so that its light would peak at 1.92 eV."]}, "run_times": {"this_property": ["Our DFT code, r²SCAN single point (26 atoms, 24 k-points): 19 s on 4 vCPUs (AMD EPYC).", "Our DFT code, HSE06 single point with band energies (26 atoms, 24 k-points, bands at 3 k-points): 3.1 min on 16 vCPUs (AMD EPYC).", "Our DFT code, r²SCAN single point with band energies (26 atoms, 63 k-points, bands at 4 k-points): 8 s on 16 vCPUs (AMD EPYC).", "Our DFT code, r²SCAN DFPT Γ-point phonons, permittivity and Born charges with their ground state (26 atoms, 45 k-points, further k-points of its own for the field's response): 74 s on 16 vCPUs (AMD EPYC).", "pydefect, finite-size charge corrections, 16 runs: 2 to 8 s each on 4 vCPUs (AMD EPYC), summing to 48 s.", "Its runs, timed or not, include those on the perfect crystal, and any on an element, but not those behind its hull of competing phases."]}}